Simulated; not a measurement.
{"formula": "Rb2HPO3", "space_group": "Pnma", "property": "refractive index and optical absorption", "method": {"name": "r²SCAN by independent particles, moved to HSE06's gap, without excitons, local fields, phonons or spin–orbit coupling", "program": "dft", "known_error": "In our tests on 54 crystals with direct gaps over 1.2 eV, it missed the refractive index measured below the gap by 3% on average, while Abbe numbers were about a quarter too high, and absorption near the edge was often only half the measured."}, "notes": ["The onsets share the error of HSE06's gap. In our tests on 19 crystals other than halides to which it gave over 6 eV, HSE06 missed the measured gap, mostly an edge of absorption, by 0.65 eV on average, and was usually too narrow.", "Coordinates of k are in the reciprocal axes of the conventional cell.", "The remaining notes are on the crystal's structure and ground state.", "The gap in r²SCAN is typically 20 to 30% too narrow, by our tests."], "structure": {"cell": {"a": 7.779, "b": 6.161, "c": 10.543}, "sites": [["Rb", "4c", 0.0122, 0.25, 0.2248], ["Rb", "4c", 0.1634, 0.25, 0.5794], ["H", "4c", 0.0437, 0.25, 0.9414], ["P", "4c", 0.2261, 0.25, 0.9187], ["O", "4c", 0.3082, 0.25, 0.05], ["O", "8d", 0.2391, 0.5433, 0.3442]], "relaxed_in": "r²SCAN", "starting_structure": "a guess, made by putting other elements into another crystal's structure, and relaxing or resizing it with learned potentials"}, "values": {"refractive_index_at_long_wavelengths": 1.55, "electronic_permittivity": 2.4, "refractive_index_at_589_nm": 1.56, "refractive_index_at_589_nm_by_polarisation": {"along a": 1.57, "along b": 1.56, "along c": 1.56}, "birefringence_at_long_wavelengths": 0.008, "birefringence_at_589_nm": 0.01, "abbe_number": 63, "onset_of_direct_absorption_at_1_per_μm_eV": 7.07, "onset_above_band_gap_eV": 0.34, "onset_of_direct_absorption_at_10_per_μm_eV": 7.68, "direct_absorption_at_589_nm_per_μm": 0, "efficiency_of_an_ideal_solar_cell_0.5_μm_thick_by_direct_absorption_percent": 0.0}, "ground_state": {"method": "r²SCAN", "program": "dft", "energy_above_hull_meV_per_atom": 0, "magnetic_order": "none"}, "notes_on_the_results": {"notes": ["Every transition is moved up by 0.99 eV, which makes the least direct gap 6.74 eV, as in HSE06. That is also its band gap, to within 0.02 eV.", "The transition across r²SCAN's least direct gap, at a point near k = (0.29, 0, 0), is forbidden or nearly so: its Kane energy 2|p|²/m is under 0.01 eV. The first transition at that point whose mean Kane energy is 1 eV or more lies 1.03 eV higher.", "Direct absorption that is under 1 per μm, but can still matter in a thick piece, begins at the least direct gap of 6.74 eV.", "Some polarisation reaches 1 per μm at 6.96 eV, and at 7.58 eV all of them do, a spread of 0.62 eV. By axis, it is first reached at 7.58 eV along a, 7.06 eV along b and 6.96 eV along c.", "Up to 14 eV, the mean ε₂, smoothed by 0.1 eV, has peaks of 2.8 at 8.2 eV, 2.2 at 11.2 eV and 1.7 at 12.1 eV."]}, "run_times": {"this_property": ["HSE06 single point with band energies (28 atoms, 12 k-points, bands at 8 k-points): 20 s on 16 vCPUs (AMD EPYC).", "r²SCAN single point with independent-particle optics (28 atoms, 36 k-points, 18-point k-mesh for the optics, 191 bands, k·p interpolation between the k-points): 70 s on 4 vCPUs (AMD EPYC).", "r²SCAN single point with independent-particle optics (28 atoms, 36 k-points, 1 k-point for the optics, 66 empty bands): 36 s on 4 vCPUs (AMD EPYC).", "Together these used 12 vCPU-minutes."]}}